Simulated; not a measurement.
{"series": "H2* → 2 H* on NiSi(111)", "what_changes": "the layer that covers the face", "about": "These values are gathered from the members' own records, and the series may have further members that aren't given here. A pair of members is compared in the methods that have both. The methods disagree on it if two put it in opposite orders, each by more than any stated margin, and it's otherwise too close to tell if one is within that margin. Signs are counted likewise. A percentage is null where the mean size is within the margin. Agreement between methods doesn't show that they're right.", "quantities": [{"quantity": "the top above the free molecule, in eV", "methods_and_checks": ["Plane-wave PAW DFT. rev-vdW-DF2 made the structures and vibrations, from starts that learned potentials proposed, and r²SCAN+rVV10, optB88-vdW and RPBE are single points on those structures. optB88-vdW is close kin to rev-vdW-DF2, so their agreement shows little. RPBE has no dispersion, so it binds large fragments too weakly, to the slab and to each other. A star marks what is adsorbed. Energies are electronic, with no zero-point energy unless they say so. PET-MAD ran with D3 dispersion. A covered cell keeps its whole layer, and no barrier to getting through that is counted. Against 15 barriers of small molecules on Ru, Rh, Ir and NiAl, derived from measurements (three are those of functionals that match molecular beams, one of them RPBE), the mean absolute error was 0.41 eV (46% of the mean size) in rev-vdW-DF2, 0.50 (55%) in r²SCAN+rVV10, 0.35 (39%) in optB88-vdW and 0.16 (18%) in RPBE. On average rev-vdW-DF2 put the 7 from the gas 0.56 eV (77%) too low, the 5 splittings on the surface 0.29 eV (31%) too low and the 3 recombinations 0.28 eV (22%) too high. In rev-vdW-DF2, 29 differences between them of over 0.2 eV (0.87 on average) were 58% off, and 86% had the right sign. So rev-vdW-DF2 missed our pass mark (0.2 eV and 25%, with differences under 50% off and 85% right in sign). RPBE met it. Trends between faces are barely tested. No measured case had a halogen, a precursor or a large ligand, or was on Mo or a silicide. That check is of clean faces. Among spectators only two values were checked, water's binding among O on Ru and CO's barrier to burning among O on Rh (with 0.44 of a layer, against the measured 0.5), and the mean absolute error was 0.18 eV (20% of the mean size) in rev-vdW-DF2, 0.33 (37%) in r²SCAN+rVV10, 0.18 (21%) in optB88-vdW and 0.27 (30%) in RPBE. These are too few for a pass."], "members": [{"member": "none", "rev-vdW-DF2": 0.12, "r²SCAN+rVV10": 0.03, "optB88-vdW": 0.17, "RPBE": 0.29}, {"member": "(EtCp)*, 3 in the cell, or 1.9 a nm² (EtCp is ethylcyclopentadienyl, C7H9)", "note": "Its own record lists doubts.", "rev-vdW-DF2": 0.19, "r²SCAN+rVV10": 0.12, "optB88-vdW": 0.22, "RPBE": 0.3}, {"member": "Si*, 3 in the cell, or 2.6 a nm²", "rev-vdW-DF2": 0.44, "r²SCAN+rVV10": 0.39, "optB88-vdW": 0.49, "RPBE": 0.63}, {"member": "H*, 6 in the cell, or 5.2 a nm²", "note": "Its own record lists doubts. ", "rev-vdW-DF2": 0.5, "r²SCAN+rVV10": 0.37, "optB88-vdW": 0.64, "RPBE": 0.74}, {"member": "Cl*, 8 in the cell, or 6.9 a nm²", "note": "Its own record lists doubts.", "rev-vdW-DF2": 0.51, "r²SCAN+rVV10": 0.42, "optB88-vdW": 0.61, "RPBE": 0.82}, {"member": "Si*, 12 in the cell, or 10.4 a nm²", "rev-vdW-DF2": 0.29, "r²SCAN+rVV10": 0.18, "optB88-vdW": 0.35, "RPBE": 0.45}], "agreement": {"margin": 0.05, "all methods but RPBE": {"on_each_member's_sign": {"agree": 5, "disagree": 0, "too_close_to_tell": 1}, "on_each_pair's_order": {"agree": 11, "disagree": 0, "too_close_to_tell": 4}}, "all methods": {"on_each_member's_sign": {"agree": 5, "disagree": 0, "too_close_to_tell": 1}, "on_each_pair's_order": {"agree": 11, "disagree": 0, "too_close_to_tell": 4}}, "r²SCAN+rVV10 against rev-vdW-DF2": {"on_each_member's_sign": {"agree": 5, "disagree": 0, "too_close_to_tell": 1}, "on_each_pair's_order": {"agree": 12, "disagree": 0, "too_close_to_tell": 3}, "mean_difference": -0.09, "mean_absolute_difference_as_percent_of_the_mean_size": 26.3, "mean_absolute_difference_in_changes_between_members_as_percent_of_their_mean_size": 17.2}, "optB88-vdW against rev-vdW-DF2": {"on_each_member's_sign": {"agree": 6, "disagree": 0}, "on_each_pair's_order": {"agree": 13, "disagree": 0, "too_close_to_tell": 2}, "mean_difference": 0.0717, "mean_absolute_difference_as_percent_of_the_mean_size": 21.0, "mean_absolute_difference_in_changes_between_members_as_percent_of_their_mean_size": 23.4}, "RPBE against rev-vdW-DF2": {"on_each_member's_sign": {"agree": 6, "disagree": 0}, "on_each_pair's_order": {"agree": 13, "disagree": 0, "too_close_to_tell": 2}, "mean_difference": 0.197, "mean_absolute_difference_as_percent_of_the_mean_size": 57.6, "mean_absolute_difference_in_changes_between_members_as_percent_of_their_mean_size": 41.6}}}]}